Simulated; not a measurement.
{"formula": "Zr3Au", "space_group": "Pm-3n", "property": "surface energy and work function", "of": {"face": "(1 1 0)", "termination": "half a plane of Au, with Zr at 0.97 Å beneath it as cut"}, "method": {"name": "r²SCAN on a slab", "program": "dft", "known_error": "In our r²SCAN tests, work functions were 0.2 eV too low on average and up to 0.7 (37 faces of 16 crystals), and five elements' mean surface energies within 21% of measurement; compounds' are untested."}, "notes": ["The surface stress is rough: in our test on one face of a metal, it went from 0.8 to 1.9 N/m with the mesh and the thickness.", "The cut leaves half of one plane on each side, and a face that ends in a whole plane can have very different values.", "The slab is bare and stoichiometric. A learned potential (PET-OMat) chose its cut and starting positions, from which r²SCAN relaxed it. A reconstruction may have been missed, and no other thickness was tried.", "The values leave out spin–orbit coupling."], "structure": {"cell": {"a": 5.508}, "sites": [["Zr", "6c", 0.25, 0, 0.5], ["Au", "2a", 0, 0, 0]], "relaxed_in": "r²SCAN", "starting_structure": "a measured one from the Crystallography Open Database", "slab": {"atoms": 24, "thickness_A": 11.7, "surface_cell": {"a": 5.51, "b": 7.79, "gamma": 90.0}}}, "values": {"surface_energy_J_per_m2": 1.98, "work_function_eV": 3.85, "tensile_surface_stress_averaged_over_directions_N_per_m": 1.8, "outer_atoms_move_out_from_slab_middle_A": {"Au": -0.33}}, "ground_state": {"method": "r²SCAN", "program": "dft", "energy_above_hull_meV_per_atom": 0, "magnetic_order": "none"}, "notes_on_the_results": {"notes": ["The cut breaks 28.0 Zr–Au (3.08 Å) and 23.3 Zr–Zr (2.75 to 3.37 Å) bonds per nm², for the two new faces together.", "Another cut of this face gives 1.98 J/m², as the mean of its two sides."]}, "run_times": {"this_property": ["The learned potential PET-OMat, first guess at the structure, which DFT may not use (8 atoms): 18 s on 4 vCPUs (AMD EPYC).", "The learned potential PET-OMat, screening and relaxations of candidate slabs, 3 runs (at most 112 atoms): from 32 s (1 face) to 1.8 min (8 faces) on 16 vCPUs, summing to 2.9 min.", "r²SCAN relaxation in a fixed cell, 6 runs (cell with vacuum): from 39 s (24 atoms, 35 k-points, 6 steps) to 2.7 min (48 atoms, 28 k-points, 6 steps) on 16 vCPUs (AMD EPYC), summing to 7.7 min.", "r²SCAN single point, 8 runs: from 19 s (16 atoms, 588 k-points) to 85 s (24 atoms, 70 k-points, cell with vacuum) on 16 vCPUs, summing to 6.5 min.", "r²SCAN single point, 3 runs (8 atoms): from 33 s (1,200 k-points) to 99 s (1,218 k-points) on 4 vCPUs (AMD EPYC), summing to 3.2 min.", "Together these used 4.8 vCPU-hours.", "These runs were for 6 cuts of its faces together."]}}